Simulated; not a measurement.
{"formula": "LaAuS2", "space_group": "Pbcm", "property": "elastic stiffness", "method": {"name": "r²SCAN, from the stresses under strains of about 1% with the atoms relaxed, at 0 K", "program": "dft", "known_error": "In our tests of r²SCAN on semiconductors and insulators without moments, the bulk modulus was typically 6% from the measured one (167 crystals), and the shear modulus 4%, mostly too high (57)."}, "notes": ["The constants are the independent ones, in Voigt's notation, with x along a and y in the plane of a and b.", "The first three moduli are a polycrystal's, as Hill's means of Reuss's and Voigt's bounds, and they give the sound speeds and the Debye temperature. The hydrostatic bulk modulus is a single crystal's, in the limit of zero pressure. The minimum conductivity is Cahill's estimate of what vibrations alone would carry in the same solid fully disordered, at high temperature, and isn't the crystal's.", "An elastically stable crystal can still have unstable vibrations.", "The values leave out spin–orbit coupling.", "The remaining notes are on the crystal's structure and ground state.", "The gap in r²SCAN is typically 20 to 30% too narrow, by our tests."], "caution": "The crystal's structure or ground state is in some doubt; see the notes after the results.", "values": {"bulk_modulus_GPa": 53.5, "shear_modulus_GPa": 26.4, "young_modulus_GPa": 68.1, "poisson_ratio": 0.29, "elastically_stable": true, "elastic_constants_GPa": {"C11": 58.0, "C12": 29.7, "C13": 41.1, "C22": 102, "C23": 55.0, "C33": 105, "C44": 37.2, "C55": 25.2, "C66": 28.4}, "density_g_per_cm3": 7.2, "hydrostatic_bulk_modulus_GPa": 49.7, "bulk_modulus_bounds_GPa": [49.7, 57.4], "shear_modulus_bounds_GPa": [25.4, 27.4], "universal_anisotropy_index": 0.56, "bulk_over_shear_modulus": 2.03, "young_moduli_along_x_y_z_GPa": [41.0, 71.9, 62.4], "linear_compressibilities_along_x_y_z_per_TPa": [13.5, 4.97, 1.62], "longitudinal_sound_speed_km_per_s": 3.51, "transverse_sound_speed_km_per_s": 1.92, "mean_sound_speed_km_per_s": 2.14, "debye_temperature_K": 223, "minimum_lattice_thermal_conductivity_W_per_m_K": 0.5}, "structure": {"cell": {"a": 6.344, "b": 7.392, "c": 7.866}, "sites": [["La", "4d", 0.1612, 0.0373, 0.25], ["Au", "4c", 0.4963, 0.25, 0], ["S", "4c", 0.9234, 0.25, 0], ["S", "4d", 0.3947, 0.4047, 0.25]], "relaxed_in": "r²SCAN", "starting_structure": "a calculated one from the Open Quantum Materials Database"}, "ground_state": {"method": "r²SCAN", "program": "dft", "energy_above_hull_meV_per_atom": 42, "magnetic_order": "none"}, "notes_on_the_results": {"notes": ["The remaining notes are on the crystal's structure and ground state.", "The crystal's relaxation began in space group P2_1/c with 16 atoms in the primitive cell, and ended within 0.03 Å of the higher symmetry of space group Pbcm.", "Another structure of this formula, one from Alexandria in space group Pnnm, lies 28 meV per atom below the crystal."]}, "run_times": {"this_property": ["r²SCAN relaxation in a fixed cell for the elastic constants, 7 runs (16 atoms, 54 k-points): from 8 s (2 steps) to 39 s (6 steps) on 16 vCPUs (Intel Xeon), summing to 2.8 min."]}}